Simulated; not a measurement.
{"material": "amorphous SiO₂/largely crystalline HfO₂ with an oxide layer of 75% Tm and 25% Po", "family": "dipole layers between amorphous silica and largely crystalline hafnia", "design": {"dopant": "Po", "codopant": "Tm", "share": 75}, "added_cations_1e14_per_cm2": {"Po": 1.81, "Tm": 5.44}, "method": "Learned potentials made this structure. NEP89 quenched the two films, and PET-MAD relaxed them, and then, with every mass set to 25 u, melted the middle of the stack at 5000 K, held it at 3200 K for 4.5 ps, cooled it to 1400 K in 9 ps and then to 100 K, and relaxed it. r²SCAN in our DFT code at 500 eV (PAW, Γ point, dipole correction) then relaxed it for up to 12 steps, towards 0.12 eV/Å. Atoms tagged 0 stayed where the potentials put them, and those tagged 2 moved as one body. The undoped stacks' and crystalline oxides' values were calculated beforehand in our DFT code, with the same PAW files. A threshold shift is the vacuum step of a blank, which is the same stack with a layer of HfO₂, less this stack's. The learned potential is poor for open 4f shells, so it melted Lu in place of Tm, and only the DFT relaxation tells the two apart. There Tm is trivalent, with its 4f electrons held in the core, so their levels are left out of the gap.", "check_against_measurements": "This method missed its check: for six elements, differences between mean shifts were 0.32 V off, where 0.25 was allowed and predicting no change gives 0.44. That supports a large change's direction, and not its size. The other quantities are unchecked. No measured shift was compared for Po. No measured shift was compared for Tm.", "limits": "There is no silicon channel, gate metal or fixed charge, and the layer was put at the interface by hand. The potentials have no explicit long-range electrostatics. PET-MAD's energies favour large dipoles more than r²SCAN's do, so it probably exaggerates differences between layers. The slab's free faces can set its gap. The melt's height is fixed by an assumed volume for each oxide, which the added thickness mostly repeats.", "note": "This is one small glass. Its step scatters from glass to glass by 0.6 to 1.2 V, depending on the layer, so only the mean of many is a prediction. A state's shares are as our DFT code divides it among the atoms, and another division would give other shares.", "caution": "Some of these results are doubtful; see the notes after them.", "zero_of_the_shifts": "The blank only adds HfO₂ to HfO₂, which should shift nothing, yet its vacuum step lies 0.26 ± 0.05 V from that of the stack with no layer, for an unknown cause. So the zero of these shifts is unsure by about that much, and those from the blank were mostly more negative than the measured ones.", "threshold_shift_of_all_cells_V": {"mean": -0.529, "standard_error": 0.073, "cells": 125, "mean_from_the_stack_with_no_layer": -0.262}, "r2SCAN": {"vacuum_step_hafnia_less_silica_eV": -1.065, "slab_gap_eV": 3.289, "highest_filled_state_shares": {"Si": 0.0, "O": 0.95, "Hf": 0.05, "Tm": 0.0, "Po": 0.0}, "lowest_empty_state_shares": {"Si": 0.0, "O": 0.42, "Hf": 0.36, "Tm": 0.0, "Po": 0.21}, "threshold_shift_V": -0.787, "largest_force_left_eV_per_angstrom": 0.075, "dopants": {"Po": {"effective_coordination_number": 3.47, "oxygen_bond_angstrom": 2.045, "share_of_its_oxygens_on_Si": 0.57, "share_of_its_oxygens_on_Hf": 0.43}, "Tm": {"effective_coordination_number": 5.04, "oxygen_bond_angstrom": 2.217, "share_of_its_oxygens_on_Si": 0.58, "share_of_its_oxygens_on_Hf": 0.58}}, "Si_O_Si_bridges": 39, "oxygens_on_one_Si": 18, "O_O_bonds": 0}, "structure_from_the_learned_potentials": {"cell_angstrom": [10.5, 10.5, 29.0], "elements": "Si Si Si O O O O O Si O O O O O O O O O Si O Si O O O Si O O O O O Si O Si O O Si Si O Si Si Si O O O Si O O O Si O O Si O Si Si O O O O O O O O Si O O O Si Si O Si Si Hf O O Hf Hf O Hf O O O O O O Hf O Hf O Hf Hf O O Hf Hf O O O O Hf O O Hf O O O O Hf Hf Hf O Hf O O O O O Hf O O O O O Hf O Hf Hf O Hf O O O Hf O Hf O O O O O Hf O O O O O Tm O Tm O O O O O O O Tm O Tm Po Po Tm O O Tm", "tags": "101000110010010110110100101010110101100011110110011011010001100101011000122122212221121222221212122211121121112211112121112121221111222221211121111111111111111111111", "positions_angstrom": [[4.702, 7.956, 11.329], [5.356, 6.507, 5.745], [5.606, 1.463, 8.984], [4.18, 5.397, 5.584], [1.628, 4.806, 5.513], [1.114, 8.47, 7.679], [4.822, 2.32, 10.104], [2.772, 4.967, 12.648], [8.049, 5.33, 5.957], [6.78, 2.412, 8.41], [8.928, 1.273, 16.835], [6.089, 2.103, 5.893], [2.906, 4.525, 7.808], [6.825, 1.54, 15.047], [0.042, 10.028, 5.88], [10.446, 4.293, 11.78], [5.902, 8.844, 12.073], [6.75, 5.894, 5.152], [2.818, 5.602, 9.032], [0.832, 8.188, 17.483], [1.043, 8.726, 6.087], [5.253, 7.956, 9.79], [2.514, 9.02, 5.528], [9.442, 9.755, 8.213], [0.368, 1.808, 9.413], [4.476, 9.098, 7.431], [3.076, 8.27, 11.42], [7.927, 3.803, 6.465], [1.926, 10.295, 12.39], [8.487, 1.21, 6.662], [0.215, 4.632, 10.201], [1.654, 1.425, 10.428], [0.017, 8.71, 8.837], [7.392, 4.074, 15.655], [3.513, 2.834, 5.871], [2.043, 1.341, 11.995], [7.784, 2.871, 14.702], [0.571, 7.324, 5.427], [4.574, 1.642, 6.244], [4.758, 7.742, 8.265], [4.972, 2.424, 11.666], [9.518, 1.427, 10.222], [6.231, 0.118, 9.535], [3.574, 1.832, 12.37], [0.358, 5.767, 5.866], [0.662, 3.384, 9.318], [0.845, 9.11, 10.184], [5.62, 6.753, 7.328], [9.351, 6.058, 8.391], [3.864, 5.155, 10.177], [9.232, 5.023, 9.609], [4.083, 9.208, 5.85], [1.172, 2.174, 13.115], [9.666, 8.925, 13.619], [9.804, 0.37, 7.084], [9.591, 7.448, 9.168], [4.896, 7.964, 5.126], [0.142, 5.61, 7.486], [4.504, 1.344, 7.849], [5.146, 3.949, 12.114], [4.906, 6.546, 12.111], [0.369, 1.413, 7.789], [4.37, 0.25, 5.427], [4.083, 5.158, 11.79], [9.456, 5.36, 5.13], [0.339, 8.324, 12.607], [3.315, 7.041, 8.432], [1.549, 8.904, 11.65], [3.403, 9.403, 15.155], [8.207, 6.273, 7.277], [3.06, 4.377, 6.185], [7.349, 2.369, 6.874], [5.782, 8.039, 17.226], [10.071, 5.17, 23.818], [6.575, 7.976, 23.873], [8.247, 9.422, 19.839], [1.325, 9.128, 23.442], [10.073, 10.42, 23.819], [8.322, 3.877, 23.447], [5.866, 2.209, 17.315], [1.323, 7.658, 22.052], [1.322, 5.133, 21.86], [3.072, 5.17, 23.813], [2.881, 0.442, 15.347], [7.764, 0.724, 19.023], [3.073, 1.294, 22.343], [1.623, 5.85, 17.991], [8.325, 9.127, 23.446], [6.57, 2.727, 23.874], [6.572, 1.291, 22.349], [1.323, 3.878, 23.442], [8.321, 2.406, 22.06], [3.254, 5.595, 15.678], [3.074, 6.544, 22.344], [8.496, 5.326, 19.5], [4.832, 10.383, 21.861], [4.76, 7.849, 18.957], [3.074, 7.98, 23.869], [4.828, 5.134, 21.862], [4.824, 3.877, 23.444], [5.438, 10.148, 18.031], [7.556, 3.439, 19.242], [1.315, 0.088, 19.686], [8.324, 7.657, 22.058], [5.962, 6.997, 15.241], [9.374, 2.317, 14.586], [8.322, 5.13, 21.863], [6.604, 8.409, 14.089], [7.046, 0.55, 16.947], [0.199, 4.852, 17.081], [4.826, 7.658, 22.055], [10.071, 1.291, 22.346], [2.973, 6.457, 20.246], [4.28, 3.256, 14.915], [10.201, 9.646, 14.992], [6.738, 6.197, 20.185], [8.322, 10.381, 21.864], [9.412, 1.995, 18.664], [6.572, 5.168, 23.821], [10.125, 1.185, 20.302], [4.778, 9.59, 14.281], [2.538, 8.981, 19.571], [1.322, 10.383, 21.86], [2.126, 7.138, 16.176], [10.076, 7.979, 23.87], [4.561, 9.656, 19.793], [4.827, 9.128, 23.444], [1.321, 2.406, 22.052], [1.226, 7.378, 19.397], [4.488, 4.006, 19.037], [6.437, 9.182, 20.427], [10.034, 6.428, 20.201], [6.574, 6.541, 22.347], [4.824, 2.408, 22.054], [10.072, 6.542, 22.345], [6.574, 10.418, 23.822], [3.074, 10.42, 23.812], [0.706, 1.056, 17.988], [3.071, 2.73, 23.868], [9.979, 3.896, 18.77], [4.811, 5.921, 19.589], [3.204, 0.897, 20.135], [10.074, 2.729, 23.871], [8.991, 6.011, 17.646], [0.953, 3.332, 16.019], [0.353, 6.291, 15.625], [7.199, 10.431, 11.303], [7.727, 3.378, 13.121], [4.75, 1.33, 14.358], [3.848, 8.515, 16.507], [10.343, 9.047, 19.787], [6.017, 1.38, 12.327], [6.895, 9.386, 15.799], [8.611, 7.786, 14.255], [7.831, 8.563, 18.003], [1.384, 5.728, 9.86], [0.471, 1.131, 15.78], [8.568, 9.821, 12.791], [5.423, 4.902, 15.856], [5.723, 2.488, 19.274], [9.529, 2.535, 12.425], [2.412, 4.053, 14.484], [5.638, 6.017, 17.653], [2.291, 8.38, 14.608], [9.418, 7.876, 16.48]]}, "structure_after_r2SCAN": {"cell_angstrom": [10.5, 10.5, 29.0], "elements": "Si Si Si O O O O O Si O O O O O O O O O Si O Si O O O Si O O O O O Si O Si O O Si Si O Si Si Si O O O Si O O O Si O O Si O Si Si O O O O O O O O Si O O O Si Si O Si Si Hf O O Hf Hf O Hf O O O O O O Hf O Hf O Hf Hf O O Hf Hf O O O O Hf O O Hf O O O O Hf Hf Hf O Hf O O O O O Hf O O O O O Hf O Hf Hf O Hf O O O Hf O Hf O O O O O Hf O O O O O Tm O Tm O O O O O O O Tm O Tm Po Po Tm O O Tm", "tags": "101000110010010110110100101010110101100011110110011011010001100101011000122122212221121222221212122211121121112211112121112121221111222221211121111111111111111111111", "positions_angstrom": [[4.909, 8.012, 11.278], [5.356, 6.507, 5.745], [5.617, 1.442, 8.975], [4.18, 5.397, 5.584], [1.628, 4.806, 5.513], [1.114, 8.47, 7.679], [4.851, 2.298, 10.095], [3.002, 4.934, 12.582], [8.049, 5.33, 5.957], [6.78, 2.412, 8.41], [9.426, 1.255, 16.756], [6.089, 2.103, 5.893], [2.906, 4.525, 7.808], [7.342, 1.448, 14.955], [0.042, 10.028, 5.88], [10.565, 4.386, 11.818], [6.193, 8.85, 11.912], [6.75, 5.894, 5.152], [2.876, 5.593, 9.03], [1.323, 8.088, 17.378], [1.043, 8.726, 6.087], [5.367, 7.944, 9.724], [2.514, 9.02, 5.528], [9.442, 9.755, 8.213], [0.374, 1.748, 9.434], [4.476, 9.098, 7.431], [3.269, 8.344, 11.34], [7.927, 3.803, 6.465], [2.059, 10.324, 12.319], [8.487, 1.21, 6.662], [0.239, 4.661, 10.22], [1.708, 1.495, 10.448], [0.017, 8.71, 8.837], [7.83, 4.031, 15.638], [3.513, 2.834, 5.871], [2.283, 1.365, 11.968], [8.202, 2.828, 14.691], [0.571, 7.324, 5.427], [4.574, 1.642, 6.244], [4.758, 7.742, 8.265], [5.19, 2.427, 11.631], [9.546, 1.223, 10.243], [6.268, 0.111, 9.525], [3.831, 1.787, 12.362], [0.358, 5.767, 5.866], [0.515, 3.339, 9.374], [0.917, 9.124, 10.145], [5.62, 6.753, 7.328], [9.351, 6.058, 8.391], [3.99, 5.157, 10.109], [9.252, 5.073, 9.653], [4.083, 9.208, 5.85], [1.499, 2.235, 13.113], [9.915, 8.882, 13.576], [9.804, 0.37, 7.084], [9.593, 7.456, 9.17], [4.896, 7.964, 5.126], [0.142, 5.61, 7.486], [4.504, 1.344, 7.849], [5.383, 3.978, 11.99], [5.07, 6.578, 12.032], [0.369, 1.413, 7.789], [4.37, 0.25, 5.427], [4.289, 5.174, 11.704], [9.456, 5.36, 5.13], [0.556, 8.295, 12.537], [3.315, 7.041, 8.432], [1.728, 8.922, 11.572], [3.735, 9.357, 15.001], [8.207, 6.273, 7.277], [3.06, 4.377, 6.185], [7.349, 2.369, 6.874], [6.168, 8.023, 17.019], [10.66, 5.043, 23.694], [7.163, 7.85, 23.75], [8.807, 9.348, 19.722], [1.914, 9.001, 23.319], [10.662, 10.293, 23.696], [8.911, 3.75, 23.323], [6.392, 2.038, 17.192], [1.912, 7.531, 21.928], [1.91, 5.006, 21.736], [3.661, 5.043, 23.69], [3.244, 0.395, 15.248], [8.288, 0.656, 18.982], [3.662, 1.167, 22.22], [2.168, 5.772, 17.877], [8.914, 9.0, 23.323], [7.159, 2.6, 23.751], [7.161, 1.164, 22.225], [1.911, 3.751, 23.318], [8.909, 2.279, 21.937], [3.709, 5.518, 15.525], [3.663, 6.417, 22.22], [9.042, 5.196, 19.441], [5.42, 10.256, 21.738], [5.269, 7.762, 18.806], [3.663, 7.853, 23.746], [5.417, 5.007, 21.738], [5.412, 3.75, 23.32], [5.935, 10.063, 17.957], [8.063, 3.331, 19.135], [1.872, -0.003, 19.555], [8.912, 7.53, 21.934], [6.342, 6.989, 15.038], [9.818, 2.364, 14.528], [8.911, 5.004, 21.74], [6.957, 8.432, 13.886], [7.599, 0.391, 16.883], [0.713, 4.768, 17.041], [5.414, 7.531, 21.932], [10.66, 1.164, 22.223], [3.542, 6.357, 20.124], [4.763, 3.189, 14.754], [10.518, 9.67, 14.869], [7.282, 6.076, 20.049], [8.911, 10.254, 21.74], [9.924, 1.911, 18.59], [7.161, 5.041, 23.697], [10.692, 1.08, 20.19], [5.054, 9.525, 14.059], [3.078, 8.885, 19.439], [1.91, 10.256, 21.736], [2.58, 7.046, 16.049], [10.665, 7.852, 23.746], [5.105, 9.53, 19.702], [5.416, 9.001, 23.321], [1.91, 2.28, 21.929], [1.781, 7.281, 19.306], [5.041, 3.938, 18.802], [7.019, 9.002, 20.278], [10.601, 6.319, 20.096], [7.163, 6.414, 22.224], [5.412, 2.281, 21.931], [10.661, 6.416, 22.222], [7.162, 10.291, 23.699], [3.663, 10.293, 23.689], [1.21, 0.952, 17.878], [3.66, 2.603, 23.744], [10.514, 3.804, 18.717], [5.364, 5.844, 19.41], [3.771, 0.787, 20.018], [10.662, 2.602, 23.748], [9.503, 5.942, 17.603], [1.438, 3.243, 15.985], [0.819, 6.162, 15.545], [7.586, 10.524, 11.086], [8.078, 3.323, 13.102], [5.26, 1.243, 14.331], [4.25, 8.486, 16.348], [10.893, 8.945, 19.69], [6.315, 1.415, 12.211], [7.092, 9.42, 15.602], [8.966, 7.724, 14.278], [8.364, 8.727, 17.725], [1.448, 5.687, 9.851], [0.936, 1.08, 15.699], [8.697, 9.684, 12.785], [5.861, 4.913, 15.66], [6.213, 2.408, 19.111], [9.872, 2.566, 12.441], [2.838, 3.926, 14.402], [6.11, 5.999, 17.456], [2.608, 8.331, 14.499], [9.908, 7.751, 16.39]]}, "notes_on_the_results": {"known_limit": "Where our DFT code holds a lanthanide's 4f shell in the core, it uses pslibrary's PAW files with an added f projector. That projector was set by agreement with VASP, so a repeat in VASP isn't wholly independent. "}, "run_times": ["melt and quench of 2 cells with the learned potential PET-MAD, 64 runs (165 atoms): 2,279 to 7,648 s each on 4 vCPUs (AMD EPYC, Intel Xeon).", "r²SCAN relaxation in our DFT code, 127 runs (165 atoms): 363 to 1,879 s each on 16 vCPUs (AMD EPYC, Intel Xeon).", "HSE06 single point in our DFT code, 4 runs (165 atoms): 775 to 1,304 s each on 16 vCPUs (AMD EPYC, Intel Xeon)."]}